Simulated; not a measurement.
{"formula": "K3LaF7", "space_group": "Cm", "property": "electric field gradients and quadrupole couplings", "method": {"name": "r²SCAN", "program": "dft", "known_error": "In our tests on 74 crystals, none a known magnet or with a U, 83 quadrupole couplings lay typically 10% from the measured ones, but small ones can be far off, and in four salts with nearly degenerate d orbitals Fe's Mössbauer splittings were mostly 1.6 to 3 times too large."}, "notes": ["The gradients are for atoms at rest. Vzz is the tensor's principal value of largest size. A coupling is the size of eQVzz/h, for the isotope's tabulated quadrupole moment Q (Stone, IAEA, INDC(NDS)-0833, 2021). A site's number counts its element's sites in the structure's order.", "The gradients are those of the magnetic state, whose order, uneven filling of the orbitals or slight distortion can give a site a gradient or an asymmetry that the structure's symmetry forbids. Where it makes a site's atoms differ, the largest is given. An NQR line leaves out the hyperfine field of that order, which would split it.", "The remaining notes are on the crystal's structure and ground state.", "r²SCAN can give a metal moments that are too large, or that the real one lacks, and can choose the wrong order."], "caution": "Some of these results are doubtful; see the notes after them.", "values": {"sites": {"K1": {"Vzz_1e21_V_per_m2": 1.23, "asymmetry": 0.34, "isotope": "39K", "quadrupole_coupling_size_MHz": 1.8, "highest_NQR_line_MHz": 0.917}, "K2": {"Vzz_1e21_V_per_m2": 1.59, "asymmetry": 0.81, "isotope": "39K", "quadrupole_coupling_size_MHz": 2.33, "highest_NQR_line_MHz": 1.28}, "La": {"Vzz_1e21_V_per_m2": 6.72, "asymmetry": 0.39, "Vzz_axis": "towards a neighbouring F", "isotope": "139La", "quadrupole_coupling_size_MHz": 33.5, "highest_NQR_line_MHz": 7.06}, "F1": {"Vzz_1e21_V_per_m2": -0.69, "asymmetry": 0.37}, "F2": {"Vzz_1e21_V_per_m2": 0.56, "asymmetry": 0.24}, "F3": {"Vzz_1e21_V_per_m2": -1.71, "asymmetry": 1.0}, "F4": {"Vzz_1e21_V_per_m2": 11.9, "asymmetry": 0.11}, "F5": {"Vzz_1e21_V_per_m2": 10.9, "asymmetry": 0.15}}}, "structure": {"cell": {"a": 9.296, "b": 8.895, "c": 6.857, "beta": 132.21}, "sites": [["K", "2a", 0, 0, 0], ["K", "4b", 0.0089, 0.2728, 0.5643], ["La", "2a", 0.5617, 0, 0.1194], ["F", "2a", 0.3696, 0, 0.2221], ["F", "2a", 0.6738, 0, 0.902], ["F", "2a", 0.8814, 0, 0.5135], ["F", "4b", 0.1241, 0.2456, 0.295], ["F", "4b", 0.3763, 0.2072, 0.8141]], "relaxed_in": "r²SCAN", "starting_structure": "a calculated one from the Alexandria database"}, "ground_state": {"method": "r²SCAN", "program": "dft", "energy_above_hull_meV_per_atom": 89, "magnetic_order": "ferromagnetic", "kind_of_order_is_decided_in_this_method": false}, "notes_on_the_results": {"notes": ["At K1, K2, F1, F2, F3, F4 and F5, a coarser mesh of k-points may change the gradient by up to a quarter, or by 0.04 × 10²¹ V/m² where it is small.", "Where the asymmetry is near 1, Vzz's sign and axis say little.", "The remaining notes are on the crystal's structure and ground state.", "The magnetic order is undecided, since the lowest states are too close to rank with confidence.", "The crystal's carriers and moments are those of holes in its anions' p bands. A functional without exact exchange spreads such holes too far, and so can a hybrid on the same symmetric structure. A real crystal would probably trap them, on single anions or in bonds between two, and not be a magnetic metal."]}, "run_times": {"this_property": ["r²SCAN single point with electric field gradients, 2 runs (11 atoms, spin-polarised): 44 s (448 k-points) and 1.7 min (900 k-points) on 16 vCPUs (Intel Xeon)."]}}